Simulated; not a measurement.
{"material": "HfN on 6H-SiC(000-1)", "family": "contacts to silicon carbide", "design": {"semiconductor": "6H-SiC", "face": "(000-1)", "contact": "HfN"}, "name": "HfN on 6H-SiC(000-1)", "semiconductor": "6H-SiC", "semiconductor_face": "(000-1)", "contact": "HfN", "contact_structure": "rock salt", "contact_space_group": "Fm-3m", "spin": "none, so any magnetic order is left out", "terminating_element": null, "segregated_element": null, "method": "Periodic cells of alternating semiconductor and contact, each with two interfaces and its own orientation of the contact, which takes the strain. The learned potential PET-MAD chose each cell's endings and arrangement. Our DFT code then relaxed all but the semiconductor's middle in r²SCAN (PAW, 480 eV). A barrier joins r²SCAN's Fermi level to the bulk's HSE06 band edges through the electrostatic potential in that middle, with spin–orbit coupling in the valence edge. It is the named face's, and the interface energy is the mean of that face's and the opposite one's. The interface energy is against the bulk semiconductor and the strained contact, whose strain energy is the learned potential's, at the chemical potentials given, which are in the middle of any range that is left free, and against the pure element for any added atoms. That with no reservoir has each cell at the potentials that favour it least, of those that the two crystals allow. A relaxation has settled once its forces are under 0.12 eV/Å and the next step promises under 0.03 eV, or once they are under 0.35 eV/Å and two steps have gained under 0.03 eV.", "check_against_measurements": {"summary": "This method failed its comparison with measurements on such contacts. Against 8 published barriers of cleanly laid or reacted contacts on bare 6H-SiC, it was 0.39 eV off (root mean square), and 0.18 eV too high on average. Seven more, on oxygen-covered 3C-SiC, were 0.71 eV too low. Over all 15, the difference between two contacts was 0.51 eV off, which is worse than the 0.41 eV of predicting none, and had the right sign in only 12 of 23 pairs that differ by 0.2 eV or more. Most compounds, and interface energies, are unchecked. The calculated gaps are 0.11 to 0.14 eV under the measured ones in Hara's thesis (Kyoto University). So these values are this method's, and aren't known to be a real contact's.", "properties": {}}, "notes": ["with one cell, the barrier is that of the arrangement found, and another search could give a different one", "on this polar face the barrier is rough, as the potential's slope in the semiconductor's middle is followed in a straight line to the face", "every interface is clean and at 0 K; the search lets the outer 3 to 4 Å of each crystal mix, which for a reactive metal can take up most or all of the contact, as that may be only 11 Å thick", "the search is short and can miss the lowest arrangement, and the barriers have no image lowering or band bending", "the k-mesh is shifted to leave out the zone's centre, so states at a band's very edge aren't sampled; a negative barrier means that the Fermi level lies in the band, and its size is rough", "VASP supplied the band edges' small steps from the k-mesh to the true extrema, and the spin–orbit shift", "the search could add or remove outer atoms, so the element that meets the contact needn't be the one that usually ends this face"], "electron_barrier_eV": 0.9, "hole_barrier_eV": 2.01, "hse06_band_gap_eV": 2.91, "interface_energy_J_per_m2": 0.67, "interface_energy_with_no_reservoir_J_per_m2": 1.28, "values_are": "means over the cells", "cells_without_a_result": 0, "barrier_standard_error_eV": 0.27, "barrier_standard_error_is": "from the 0.27 eV by which such a contact's cells usually scatter", "chemical_potentials_against_the_elements_eV": {"Si": -0.36, "C": -0.36, "Hf": -1.88, "N": -1.88}, "cells": [{"contact_face": "(111)", "contact_strains_percent": [-3.9, -3.9], "area_angstrom2": 24.6, "formula": "C27Hf14N15Si27", "electron_barrier_eV": 0.9, "hole_barrier_eV": 2.01, "interface_energy_J_per_m2": 0.67, "rough_electron_barrier_at_the_opposite_face_eV": 1.14, "k_mesh": [6, 6, 1], "largest_force_eV_per_angstrom": 0.098, "relaxation_settled": true, "thickest_mixed_layer_angstrom": 0.0, "contact_atoms": 29, "contact_atoms_over_3.6_angstrom_from_the_semiconductors": 18, "structure_from_the_learned_potential": {"lattice_angstrom": [[4.615, 2.664, 0.0], [-4.615, 2.664, 0.0], [3.069, -0.008, 36.126]], "species": ["N", "N", "N", "Hf", "Hf", "Hf", "N", "N", "N", "Si", "Si", "Si", "C", "C", "C", "Si", "Si", "Si", "C", "C", "C", "Si", "Si", "Si", "C", "C", "C", "Si", "Si", "Si", "C", "C", "C", "Si", "Si", "Si", "C", "C", "C", "Si", "Si", "Si", "C", "C", "C", "Si", "Si", "Si", "C", "C", "C", "Si", "Si", "Si", "C", "C", "C", "Si", "Si", "Si", "C", "C", "C", "Hf", "Hf", "N", "N", "N", "Hf", "Hf", "Hf", "N", "N", "N", "Hf", "Hf", "Hf", "N", "N", "N", "Hf", "Hf", "Hf"], "cartesian_positions_angstrom": [[1.543, 2.67, -14.669], [-4.61, 2.67, -14.669], [-1.534, 2.67, -14.669], [-3.073, 3.558, -13.314], [-1.535, 0.894, -13.314], [0.003, 3.558, -13.314], [-1.535, 4.445, -12.129], [0.003, 1.78, -12.129], [-3.073, 1.78, -12.129], [-1.537, 4.444, -10.384], [0.001, 1.779, -10.384], [-3.076, 1.78, -10.384], [0.0, 3.555, -9.764], [-3.076, 3.556, -9.764], [3.077, 3.556, -9.764], [-0.0, 3.553, -7.864], [-3.077, 3.554, -7.864], [3.077, 3.553, -7.864], [0.0, 5.329, -7.249], [-1.539, 2.665, -7.25], [1.538, 2.665, -7.249], [-1.538, 2.666, -5.349], [0.001, 0.001, -5.349], [1.539, 2.666, -5.349], [1.539, 0.889, -4.722], [-1.538, 0.889, -4.722], [0.0, 3.554, -4.722], [1.538, 0.888, -2.831], [-1.538, 0.888, -2.831], [0.0, 3.553, -2.831], [0.0, 1.776, -2.204], [1.538, 4.441, -2.204], [-1.538, 4.441, -2.204], [0.0, 1.776, -0.317], [1.538, 4.441, -0.317], [-1.538, 4.441, -0.317], [-1.538, 2.664, 0.307], [0.0, 0.0, 0.307], [1.538, 2.664, 0.307], [-1.538, 2.664, 2.2], [0.0, 0.0, 2.2], [1.538, 2.664, 2.2], [0.0, 1.776, 2.831], [1.538, 4.441, 2.831], [-1.538, 4.441, 2.831], [0.0, 1.774, 4.714], [1.538, 4.439, 4.714], [-1.538, 4.439, 4.716], [1.537, 0.885, 5.349], [-1.538, 0.887, 5.349], [0.001, 3.55, 5.349], [0.002, 3.547, 7.224], [-1.539, 0.888, 7.224], [-3.08, 3.548, 7.224], [-0.008, 5.321, 7.858], [-1.539, 2.669, 7.858], [1.546, 2.656, 7.859], [-0.043, 5.301, 9.738], [1.582, 2.637, 9.74], [-1.538, 2.711, 9.739], [0.038, 3.528, 10.413], [1.5, 0.863, 10.413], [-1.538, 0.929, 10.412], [-0.002, 1.772, 12.061], [-3.078, 1.773, 12.062], [0.038, 0.018, 13.297], [-1.539, 2.614, 13.299], [1.496, 2.684, 13.3], [3.074, 3.503, 14.631], [1.576, 0.907, 14.632], [-0.042, 3.572, 14.633], [3.075, 1.774, 16.026], [-0.001, 1.772, 15.979], [-3.077, 1.772, 15.979], [-1.541, 2.658, 17.352], [0.001, -0.0, 17.352], [1.532, 2.664, 17.352], [-1.54, 0.884, 18.712], [-0.003, 3.55, 18.712], [1.538, 0.886, 18.712], [3.074, 1.774, 20.076], [-0.003, 1.774, 20.078], [-3.08, 1.774, 20.078]]}, "structure_relaxed_in_r2scan": {"lattice_angstrom": [[4.615, 2.664, 0.0], [-4.615, 2.664, 0.0], [3.075, 0.026, 36.076]], "species": ["N", "N", "N", "Hf", "Hf", "Hf", "N", "N", "N", "Si", "Si", "Si", "C", "C", "C", "Si", "Si", "Si", "C", "C", "C", "Si", "Si", "Si", "C", "C", "C", "Si", "Si", "Si", "C", "C", "C", "Si", "Si", "Si", "C", "C", "C", "Si", "Si", "Si", "C", "C", "C", "Si", "Si", "Si", "C", "C", "C", "Si", "Si", "Si", "C", "C", "C", "Si", "Si", "Si", "C", "C", "C", "Hf", "Hf", "N", "N", "N", "Hf", "Hf", "Hf", "N", "N", "N", "Hf", "Hf", "Hf", "N", "N", "N", "Hf", "Hf", "Hf"], "cartesian_positions_angstrom": [[1.542, 2.659, -14.645], [-4.615, 2.653, -14.651], [-1.541, 2.659, -14.645], [-3.075, 3.547, -13.316], [-1.539, 0.883, -13.316], [0.0, 3.544, -13.31], [-1.537, 4.438, -12.126], [0.0, 1.772, -12.128], [-3.077, 1.774, -12.126], [-1.538, 4.441, -10.385], [-0.0, 1.776, -10.386], [-3.077, 1.777, -10.385], [0.0, 3.552, -9.761], [-3.077, 3.553, -9.76], [3.077, 3.553, -9.76], [0.0, 3.553, -7.871], [-3.076, 3.553, -7.871], [3.077, 3.553, -7.871], [0.0, 5.329, -7.244], [-1.538, 2.665, -7.243], [1.539, 2.665, -7.244], [-1.538, 2.665, -5.352], [0.0, -0.0, -5.352], [1.538, 2.665, -5.352], [1.538, 0.888, -4.718], [-1.538, 0.888, -4.718], [0.0, 3.552, -4.717], [1.538, 0.888, -2.831], [-1.538, 0.888, -2.831], [0.0, 3.553, -2.831], [0.0, 1.776, -2.204], [1.538, 4.441, -2.204], [-1.538, 4.441, -2.204], [0.0, 1.776, -0.317], [1.538, 4.441, -0.317], [-1.538, 4.441, -0.317], [-1.538, 2.664, 0.307], [0.0, 0.0, 0.307], [1.538, 2.664, 0.307], [-1.538, 2.664, 2.2], [0.0, 0.0, 2.2], [1.538, 2.664, 2.2], [0.0, 1.776, 2.831], [1.538, 4.441, 2.831], [-1.538, 4.441, 2.831], [0.0, 1.775, 4.717], [1.539, 4.439, 4.717], [-1.538, 4.44, 4.719], [1.537, 0.885, 5.344], [-1.538, 0.889, 5.345], [0.002, 3.55, 5.344], [0.001, 3.549, 7.232], [-1.538, 0.887, 7.233], [-3.079, 3.549, 7.232], [-0.008, 5.322, 7.855], [-1.539, 2.67, 7.854], [1.545, 2.657, 7.853], [-0.036, 5.304, 9.75], [1.574, 2.641, 9.749], [-1.54, 2.703, 9.748], [0.036, 3.527, 10.41], [1.501, 0.864, 10.41], [-1.538, 0.927, 10.408], [-0.006, 1.776, 12.086], [-3.072, 1.776, 12.086], [0.035, 0.025, 13.346], [-1.539, 2.615, 13.344], [1.502, 2.689, 13.346], [3.076, 3.495, 14.638], [1.594, 0.91, 14.636], [-0.057, 3.575, 14.636], [3.076, 1.783, 16.055], [-0.004, 1.781, 16.002], [-3.075, 1.781, 16.002], [-1.539, 2.677, 17.361], [-0.011, 0.006, 17.354], [1.548, 2.67, 17.354], [-1.539, 0.906, 18.701], [0.004, 3.563, 18.7], [1.533, 0.898, 18.7], [3.076, 1.806, 20.073], [0.001, 1.792, 20.066], [-3.079, 1.792, 20.066]]}}], "notes_on_the_results": {"notes": ["the search could add or remove atoms at the chemical potentials given, as if from a reservoir, and the interface energy includes what that gained; had the two crystals been their only source, with pure elements left over, the same cells would give 1.28 J/m², or less if those elements reacted in turn"]}, "run_times": ["structure search with the learned potential PET-MAD, 2 runs (83 to 193 atoms): 405 to 843 s each on 16 vCPUs (AMD EPYC).", "r²SCAN relaxation in our DFT code (83 atoms): 130 s on 16 vCPUs (AMD EPYC).", "r²SCAN single point in our DFT code (83 atoms): 154 s on 16 vCPUs (AMD EPYC)."]}